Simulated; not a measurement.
{"formula": "LaPt2Sn2", "space_group": "P2_1/m", "property": "surface energy and work function", "of": {"face": "(1 0 0)", "termination": "Sn, with PtSn at 0.21 Å beneath it as cut"}, "method": {"name": "r²SCAN on a slab", "program": "dft", "known_error": "In our r²SCAN tests, work functions were 0.2 eV too low on average and up to 0.7 (37 faces of 16 crystals), and five elements' mean surface energies within 21% of measurement; compounds' are untested."}, "notes": ["The surface stress is rough: in our test on one face of a metal, it went from 0.8 to 1.9 N/m with the mesh and the thickness.", "The cut breaks 12.4 La–Pt (3.56 to 3.78 Å), 12.4 La–Sn (3.48 to 3.55 Å), 8.2 Pt–Sn (2.70 Å) and 4.1 Sn–Sn (3.30 Å) bonds per nm², for the two new faces together.", "The slab is bare and stoichiometric. A learned potential (PET-OMat) chose its cut and starting positions, from which r²SCAN relaxed it. A reconstruction may have been missed, and no other thickness was tried.", "The values leave out spin–orbit coupling."], "structure": {"cell": {"a": 4.699, "b": 4.646, "c": 10.449, "beta": 92.12}, "sites": [["La", "2e", 0.2315, 0.25, 0.2444], ["Pt", "2e", 0.2601, 0.25, 0.6268], ["Pt", "2e", 0.812, 0.25, 0.0039], ["Sn", "2e", 0.3002, 0.25, 0.8785], ["Sn", "2e", 0.7502, 0.25, 0.5004]], "relaxed_in": "r²SCAN", "starting_structure": "a calculated one from the Alexandria database", "slab": {"atoms": 30, "thickness_A": 14.1, "surface_cell": {"a": 4.65, "b": 10.45, "gamma": 90.0}}}, "values": {"surface_energy_J_per_m2": 0.95, "work_function_eV": 4.14, "tensile_surface_stress_averaged_over_directions_N_per_m": 2.1, "outer_atoms_move_out_from_slab_middle_A": {"Sn": 0.22}}, "ground_state": {"method": "r²SCAN", "program": "dft", "energy_above_hull_meV_per_atom": 0, "magnetic_order": "none"}, "run_times": {"this_property": ["The learned potential PET-OMat, first guess at the structure, which DFT may not use (10 atoms): 7 s on 4 vCPUs (Intel Xeon).", "The learned potential PET-OMat, screening and relaxations of candidate slabs, 3 runs (at most 112 atoms): from 32 s (1 face) to 5.3 min (15 faces) on 16 vCPUs (AMD EPYC), summing to 6.6 min.", "r²SCAN relaxation in a fixed cell, 4 runs (cell with vacuum): from 31 s (20 atoms, 64 k-points, 4 steps) to 1.9 min (30 atoms, 32 k-points, 8 steps) on 16 vCPUs, summing to 5.0 min.", "r²SCAN single point, 8 runs: from 21 s (10 atoms, 1,008 k-points) to 78 s (40 atoms, 72 k-points, cell with vacuum) on 16 vCPUs (AMD EPYC), summing to 5.5 min.", "Together these used 4.6 vCPU-hours.", "These runs were for 4 cuts of its faces together."]}}